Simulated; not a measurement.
{"formula": "Sr2GaSbP", "space_group": "P2_1/m", "property": "Bader charges", "method": {"name": "r²SCAN+rVV10, with Bader's analysis of the density", "program": "our DFT code", "known_error": "In our tests on over 100 crystals, our DFT code's and VASP's mean charges of an element differed by 0.01 e in the median, and by about 0.3 e at most, in perchlorates, where our DFT code's match a calculation with all the electrons."}, "notes": ["A Bader charge is not an oxidation state: in a salt it's usually smaller, and in an alloy it also counts how the atoms share the space.", "Our own script averages the atoms' charges, and gives any maximum of the density on a bond between two like atoms of a non-metal or metalloid to those atoms.", "Electrons between the atoms, as in an electride, count as an atom's unless the density has a maximum there.", "The values leave out spin–orbit coupling."], "values": {"mean_charges_e": {"Sr": 1.41, "Ga": -0.09, "Sb": -1.12, "P": -1.61}, "mean_basin_volumes_Å3": {"Sr": 21.1, "Ga": 24.1, "Sb": 48.1, "P": 35.2}}, "structure": {"cell": {"a": 7.364, "b": 4.377, "c": 9.718, "beta": 107.31}, "sites": [["Sr", "2e", 0.2117, 0.25, 0.3958], ["Sr", "2e", 0.2341, 0.25, 0.9805], ["Ga", "2e", 0.5088, 0.25, 0.7732], ["Sb", "2e", 0.7054, 0.25, 0.3124], ["P", "2e", 0.8302, 0.25, 0.8176]], "relaxed_in": "r²SCAN+rVV10", "starting_structure": "a calculated one from the Alexandria database"}, "ground_state": {"method": "r²SCAN+rVV10", "program": "our DFT code", "energy_above_hull_meV_per_atom": 96, "magnetic_order": "none"}, "run_times": {"this_property": ["Our DFT code, r²SCAN+rVV10 single point with Bader charges (10 atoms, 288 k-points): 17 s on 16 vCPUs (AMD EPYC)."]}}